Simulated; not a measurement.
{"formula": "C8H16Br4S4Sn", "space_group": "Cmcm", "property": "band gap", "method": {"name": "HSE06, without phonons or spin–orbit coupling, but for the values that name the coupling", "program": "dft", "known_error": "In our tests on 150 semiconductors to which it gave 1 to 4 eV, HSE06 missed the measured gap by 0.3 eV on average, and was up to about 1 eV too narrow in ionic ones."}, "notes": ["HSE06's band edges were sought on its k-mesh, at points where the ground state's bands lie at or near their edges, and where its own levels pointed to a narrower gap. So a place that symmetry doesn't fix is usually taken from those bands, and is only rough.", "The change that spin–orbit coupling makes to the gap is from HSE06 made self-consistent with it.", "Coordinates of k are in the reciprocal axes of the conventional cell."], "values": {"band_gap_eV": 2.37, "gap_type": "indirect, but nearly direct", "valence_top_at": "near k = (0.5, 0, 0)", "conduction_bottom_at": "Γ", "least_direct_gap_eV": 2.39, "least_direct_gap_at": "Γ", "band_gap_with_spin_orbit_eV": 2.38, "least_direct_gap_with_spin_orbit_eV": 2.39}, "structure": {"cell": {"a": 10.409, "b": 8.248, "c": 19.644}, "sites": [["Sn", "4c", 0, 0.1783, 0.25], ["C", "16h", 0.134, 0.4029, 0.1046], ["C", "16h", 0.1769, 0.4467, 0.566], ["H", "16h", 0.0982, 0.3798, 0.5425], ["H", "16h", 0.1055, 0.3036, 0.0711], ["H", "16h", 0.2125, 0.3623, 0.1371], ["H", "16h", 0.2248, 0.3642, 0.6009], ["S", "8e", 0.2085, 0, 0], ["S", "8f", 0, 0.4414, 0.162], ["Br", "8f", 0, 0.017, 0.648], ["Br", "8g", 0.2484, 0.1958, 0.25]], "relaxed_in": "r²SCAN+rVV10", "starting_structure": "a measured one from the Crystallography Open Database"}, "ground_state": {"method": "r²SCAN+rVV10", "program": "dft", "energy_above_hull_meV_per_atom": 46, "band_gap_eV": 1.64, "band_gap_with_spin_orbit_eV": 1.65, "magnetic_order": "none"}, "run_times": {"this_property": ["HSE06 single point with band energies, 2 runs (66 atoms): 30 s (9 k-points, bands at 2 k-points) and 42 s (16 k-points, bands at 3 k-points) on 32 vCPUs (AMD EPYC).", "HSE06+SOC single point with band energies (66 atoms, 9 k-points, bands at 2 k-points): 3.1 min on 32 vCPUs (AMD EPYC).", "Together these used 2.3 vCPU-hours."]}}